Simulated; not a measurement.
{"formula": "AgMnPdO4", "space_group": "Imma", "property": "magnetocrystalline anisotropy and orbital moments", "method": {"name": "r²SCAN with spin–orbit coupling, in the projected form, by second variation, without the spins' canting", "program": "dft", "known_error": "Our tests hardly cover such a crystal, and so don't give its error. r²SCAN has no unique form for spins that can tilt. On 60 random magnets with small cells, in the DFT code but with older PAW data and coarser k-meshes, the spin–orbit part in its multicollinear form, which we trust less, differed from the projected form's by a median of 21%, and had the other sign for 6."}, "notes": ["None of the insulators with first-row d³ or high-spin d⁵ ions that we set against measurement had a measured anisotropy over 0.3 meV per magnetic atom. Where the calculated one was larger, PBE and r²SCAN have differed by as much as a factor of two or three.", "The anisotropy is for 0 K, and includes the dipolar energy. We haven't tested the orbital moments against measurements.", "An element's sites are numbered as they come in the structure.", "The remaining notes are on the crystal's structure and ground state.", "In our tests on oxides, the gap in r²SCAN with a U missed measured ones by 0.5 eV on average, and was about as often too wide as too narrow.", "r²SCAN+U can choose the wrong magnetic order, or give one to a crystal that really has none."], "caution": "Some of these results are doubtful; see the notes after them.", "structure": {"cell": {"a": 5.892, "b": 6.247, "c": 9.224}, "sites": [["Ag", "4e", 0, 0.25, 0.6482], ["Mn", "4c", 0.25, 0.25, 0.25], ["Pd", "4a", 0, 0, 0], ["O", "8h", 0, 0.0461, 0.219], ["O", "8i", 0.2189, 0.25, 0.0096]], "relaxed_in": "r²SCAN+U (U = 1.7 eV on Mn)", "starting_structure": "a calculated one from the Alexandria database"}, "values": {"anisotropy_constant_MJ_per_m3": 1.3, "anisotropy_energy_meV_per_magnetic_atom": 0.69, "easy_axis": "c", "hard_axis": "a", "direction_is_clear_of_the_known_error": null, "orbital_moments_μB": {"spins along c": {"Mn": -0.019}, "spins along b": {"Mn": -0.001}}}, "ground_state": {"method": "r²SCAN+U", "program": "dft", "energy_above_hull_meV_per_atom": 63, "magnetic_order": "antiferromagnetic"}, "notes_on_the_results": {"notes": ["In the calculated order, spins are opposed in all of the Mn–Mn pairs at 2.95 Å. The real crystal's pattern can be another.", "These values may be far off, even in sign, since it is an insulator whose Mn has 4 of one spin's d orbitals, and none of the other's, over 80% full.", "Spin–orbit coupling is added to the collinear state by second variation. In r²SCAN the spin moments within atomic spheres are Mn ±3.33, O2 ±0.05 μB. This calculation leaves out the U, so its moments and gap differ from the ground state's. Without spin–orbit coupling, and on a rough k-mesh, the gap is about 0.3 eV.", "The easiest direction comes out as c. Spins along b cost 0.69 meV per magnetic atom more, and along a, the hardest, 0.87. The barrier between the first two is K = 1.30 MJ/m³.", "In meV per magnetic atom, the energy along b less that along c is made of +0.69 from spin–orbit coupling in second variation and +0.00 from the dipolar fields between the atoms (without a sample's shape). Half the change in each element's spin–orbit energy is Ag +0.03, Mn +0.68, Pd +0.01, O −0.02. That splits what two elements cause together equally between them, and would add up to the first part if second order were exact.", "Orbital moments are means over a site's atoms, projected on orthogonalised (Löwdin) atomic orbitals, in second variation, and positive where parallel to the atom's spin.", "The dipolar part is summed over the spin density of the run without spin–orbit coupling. It leaves out each atom's field on itself, taking an atom to be all the points that lie nearest to it. With touching spheres as the atoms, it would be +0.01 meV per magnetic atom, in place of +0.00.", "In its projected form, r²SCAN sees the spin density only along the direction that is being tested, so a tilt of the spins away from that direction has no exchange field. Symmetry lets the spins cant when they lie along some of these directions. The projected form leaves out the energy of that canting, which can exceed the whole anisotropy, and reverse its sign. Second variation in the multicollinear form, which includes canting but can also give an ion a false anisotropy, above all one of spin ½, would make the whole energy along b less that along c +0.84 meV per magnetic atom, in place of +0.69.", "The finest k-mesh has 1,000 points, with a smearing of 0.05 eV. The directions are compared by their free energies at that smearing. The PAW data and the cutoff, of 594 eV, are the defaults of the DFT code."]}, "run_times": {"this_property": ["r²SCAN single point (14 atoms, 5×5×5 k-mesh, spin-polarised): 30 s on 4 vCPUs (Intel Xeon).", "NumPy and SciPy, dipolar sum over the spin density: 9 s on 4 vCPUs (Intel Xeon).", "r²SCAN single point with force-theorem magnetic anisotropy, continued from the converged state, 2 runs (14 atoms, 5×5×5 k-mesh, 10×10×10 k-mesh for the non-self-consistent bands, spin-polarised): 5.1 to 6.8 min each on 4 vCPUs (Intel Xeon).", "Together these used 50 vCPU-minutes."]}}